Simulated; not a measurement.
{"formula": "K4NpPu3O12", "space_group": "C2/m", "property": "effective masses", "method": {"name": "r²SCAN without spin–orbit coupling or phonons, as the bare bands' conductivity masses, averaged over each edge's carriers at 300 K", "program": "The DFT code and BoltzTraP2 26.3.1"}, "notes": ["A carrier's mass is the harmonic mean over directions.", "The distance to the next band is the least at one k-point, among the states within 0.1 eV of the edge.", "A density-of-states mass is that of one band with both spins which would hold as many carriers.", "The moments are held in their order, which a real crystal may have lost at 300 K. Another order, even of nearly the same energy, can halve or double a heavy mass.", "The calculated cell is nearly 4 copies of a smaller one. That folds the bands, so the next band can be the same one, brought from another wavevector.", "In reality an actinide's 5f bands are much changed by spin–orbit coupling and by correlation, which are left out, so the figures for any edge that is made of them are only a rough guide.", "The remaining notes are on the crystal's structure and ground state.", "A partly filled 5f shell has several states in r²SCAN, and a calculation can end in one that is up to 0.1 eV per atom above the lowest, with another gap and another ranking of the magnetic orders. An order of the 5f electrons can distort a crystal far more here than it really does: in our tests it strained a cubic one by 3.5%.", "The ground state's moments on neptunium and plutonium are the spins alone, without the orbital moments that spin–orbit coupling brings. The real moments on neptunium and plutonium, and their order, may be quite different, or they may vanish.", "r²SCAN puts the filled 5f levels of neptunium and plutonium too high and the empty ones too low, so the real gap may be much wider than r²SCAN's, as it was by 1.5 to 2 eV in our tests of three dioxides.", "With spin–orbit coupling a gap in r²SCAN is usually too narrow, so it needn't be nearer the real one than the gap without.", "r²SCAN can choose the wrong magnetic order, or give one to a crystal that really has none."], "caution": "Some of these results are doubtful; see the notes after them.", "values": {"electron_mass_mₑ": 2.9, "electron_masses_by_direction_mₑ": {"at 4° from a": 1.3, "along b": 6.9, "at 4° from the normal to the ab plane": 7.0}, "electron_density_of_states_mass_mₑ": 3.0, "effective_density_of_conduction_states_at_300_K_per_cm3": 1.3e+20, "distance_to_the_next_conduction_band_of_its_spin_eV": 0.07, "distance_to_the_conduction_bottom_of_the_other_spin_eV": 0.85, "hole_mass_mₑ": 5.3, "hole_masses_by_direction_mₑ": {"at 15° from the normal to the ab plane": 4.5, "along b": 5.3, "at 15° from a": 6.3}, "hole_density_of_states_mass_mₑ": 4.6, "effective_density_of_valence_states_at_300_K_per_cm3": 2.5e+20, "distance_to_the_next_valence_band_of_its_spin_eV": 0.0, "distance_to_the_valence_top_of_the_other_spin_eV": 0.59}, "structure": {"cell": {"a": 8.534, "b": 12.081, "c": 7.392, "beta": 125.12}, "sites": [["K", "2a", 0, 0, 0], ["K", "2b", 0, 0.5, 0], ["K", "4f", 0.25, 0.25, 0.5], ["Np", "2c", 0, 0, 0.5], ["Pu", "2d", 0, 0.5, 0.5], ["Pu", "4e", 0.25, 0.25, 0], ["O", "4g", 0, 0.2425, 0], ["O", "4i", 0.2324, 0, 0.4826], ["O", "8j", 0.1214, 0.3715, 0.7579], ["O", "8j", 0.1285, 0.121, 0.7411]], "relaxed_in": "r²SCAN", "starting_structure": "a calculated one from the Alexandria database"}, "ground_state": {"method": "r²SCAN", "program": "dft", "energy_above_hull_meV_per_atom": 32, "magnetic_order": "ferrimagnetic"}, "notes_on_the_results": {"notes": ["The gap of these bands, 0.70 eV, is well under HSE06's, 1.95, so their edges may be other states than the real ones, or have other shapes.", "The remaining notes are on the crystal's structure and ground state.", "The crystal's relaxation began in space group Im-3m with 20 atoms in the primitive cell, and didn't keep that symmetry."], "on_the_method": {"known_error": "We have no test on magnets or on bands as narrow as its holes', whose masses depend strongly on the functional, and whose real carriers often hop as small polarons."}}, "run_times": {"this_property": ["r²SCAN single point with band energies, 5 runs (20 atoms, 108 k-points, spin-polarised): from 72 s (bands at 212 k-points) to 4.2 min (bands at 286 k-points) on 16 vCPUs, summing to 14 min.", "BoltzTraP2, band interpolation and Boltzmann transport (20 atoms, 11 bands, 514 irreducible k-points): 7 s on 4 vCPUs (Intel Xeon).", "Together these used 3.7 vCPU-hours."]}}